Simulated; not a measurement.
{"formula": "Li3Fe3CrO8", "space_group": "C2/m", "property": "band gap", "method": {"name": "HSE06, without phonons or spin–orbit coupling", "program": "dft", "known_error": "In our tests on 44 magnetic insulators of 3d metals, HSE06 missed the measured gap, mostly an edge of absorption, by 0.7 eV on average, and was usually too wide."}, "notes": ["The least direct gap is taken within one spin.", "HSE06's band edges were sought on its k-mesh, at points where the ground state's bands lie at or near their edges, and where its own levels pointed to a narrower gap. So a place that symmetry doesn't fix is usually taken from those bands, and is only rough.", "Coordinates of k are in the reciprocal axes of the conventional cell.", "The remaining notes are on the crystal's structure and ground state.", "r²SCAN+U can choose the wrong magnetic order, or give one to a crystal that really has none.", "With a U, an order of the d orbitals can distort a crystal far more than it really does."], "caution": "The crystal's structure or ground state is in some doubt; see the notes after the results.", "structure": {"cell": {"a": 10.246, "b": 5.867, "c": 5.873, "beta": 124.93}, "sites": [["Li", "2a", 0, 0, 0], ["Li", "4e", 0.25, 0.25, 0], ["Fe", "2d", 0, 0.5, 0.5], ["Fe", "4f", 0.25, 0.25, 0.5], ["Cr", "2c", 0, 0, 0.5], ["O", "4i", 0.2331, 0, 0.7193], ["O", "4i", 0.2626, 0, 0.2756], ["O", "8j", 0.0062, 0.2339, 0.2826]], "relaxed_in": "r²SCAN+U (U = 2.5 eV on Fe and 1 eV on Cr)", "starting_structure": "a calculated one from the Alexandria database"}, "values": {"band_gap_eV": 2.03, "gap_type": "indirect", "valence_top_at": "zone-boundary point k = (0.5, 0.5, −0.5)", "conduction_bottom_at": "near k = (0, 0.71, 0)", "least_direct_gap_eV": 2.16, "least_direct_gap_at": "zone-boundary point k = (0.5, 0.5, −0.5)", "sizes_of_the_largest_moments_within_atomic_spheres_μB": {"Fe": 4.03, "Cr": 1.72, "O": 0.21}}, "ground_state": {"method": "r²SCAN+U", "program": "dft", "energy_above_hull_meV_per_atom": 83, "band_gap_eV": 0.72, "magnetic_order": "ferrimagnetic", "kind_of_order_is_decided_in_this_method": false}, "notes_on_the_results": {"notes": ["Both edges belong to the minority spin.", "The remaining notes are on the crystal's structure and ground state.", "The crystal's structure is within 0.1 Å of space group R-3m.", "The crystal's relaxation began in space group R-3m with 15 atoms in the primitive cell, and didn't keep that symmetry.", "The magnetic order is undecided, since the lowest states are too close to rank with confidence."]}, "run_times": {"this_property": ["HSE06 single point with band energies (15 atoms, 48 k-points, bands at 5 k-points, spin-polarised): 59 s on 16 vCPUs (Intel Xeon)."]}}